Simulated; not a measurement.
{"formula": "BaLa2Te3", "space_group": "P-3m1", "property": "phonon-limited electrical resistivity", "method": {"name": "Harmonic phonons and their coupling to the electrons by linear response in r²SCAN, without spin–orbit coupling, and then the Boltzmann equation, whose result our own script scales to the converged plasma energy", "program": "dft", "known_error": "In our tests it gave 0.35 to 1.6 times the measured resistivities of 37 compounds, and typically 0.85 times."}, "notes": ["The mesh of phonons stands for a supercell 12 Å wide. The electrons' smearing of 0.4 eV, with which the phonons were calculated, can hide a weak charge-density wave. For the sums over the Fermi surface, the phonons and their coupling were interpolated onto a much denser mesh.", "The resistivity that is given without an axis is the inverse of the conductivity's mean over directions, the mean free path is a mean too, and the plasma energy a root mean square.", "In our tests on 20 superconductors, λ in r²SCAN was typically 1.5 times the value inferred from experiment."], "caution": "Some of these results are doubtful; see the notes after them.", "values": {"resistivity_300K_microohm_cm": 57, "resistivity_by_axis_300K_microohm_cm": {"a": 48, "c": 93}, "resistivity_rise_300K_percent_per_K": 0.34, "resistivity_77K_microohm_cm": 12, "resistivity_of_8nm_wire_along_best_of_three_axes_300K_microohm_cm": 75, "current_weighted_mean_free_path_300K_nm": 6.4, "drude_lifetime_300K_fs": 12, "electronic_thermal_conductivity_by_wiedemann_franz_300K_W_per_m_K": 13, "plasma_energy_eV": 2.7, "plasma_energy_by_axis_eV": {"a": 3.0, "c": 1.9}, "root_mean_square_fermi_speed_1e6_m_per_s": 0.45, "states_of_both_spins_at_fermi_level_per_eV_per_atom": 0.51, "electron_phonon_coupling_lambda": 0.31, "transport_electron_phonon_coupling": 0.36, "phonon_energy_below_which_half_of_the_transport_coupling_lies_meV": 9.3, "phonon_energy_below_which_half_of_the_resistivity_at_77K_lies_meV": 8.8}, "structure": {"cell": {"a": 4.669, "c": 11.56}, "sites": [["Ba", "1a", 0, 0, 0], ["La", "2d", "1/3", "2/3", 0.3479], ["Te", "1b", 0, 0, 0.5], ["Te", "2d", "1/3", "2/3", 0.8153]], "relaxed_in": "r²SCAN+rVV10", "starting_structure": "a calculated one from the Open Quantum Materials Database"}, "ground_state": {"method": "r²SCAN+rVV10", "program": "dft", "energy_above_hull_meV_per_atom": 15, "magnetic_order": "none"}, "notes_on_the_results": {"notes": ["The values aren't for the structure given, but for the one to which it relaxes again in r²SCAN without dispersion forces, where its volume is 1.6% larger.", "In μΩ cm, the resistivity is 1207 times the transport coupling, λ_tr, over the square of the plasma energy in eV, times 0.99 for how fully 300 K excites the phonons, and times 0.94 for the rest: the current favours the states that scatter least, and the bands change within kT of the Fermi level. The rise with temperature and the value at 77 K are by Ziman's formula, which at 77 K lay 10 to 80% above the full Boltzmann equation in our tests.", "The wire is a square one along a, the best of three directions at right angles, whose walls scatter every electron diffusely. Wires in other directions may differ: in our two tests on cubic metals, they gave up to 7% more in NiAl, and about twice as much in ReO₃.", "The mean free path isn't scaled to the converged plasma energy, and its convergence with the mesh for the Fermi surface wasn't checked. With an eighth of the points on the mesh for the Fermi surface, the resistivity comes out 2% lower, and the wire's differs by 1%. The full mesh's density of states is within 3% of the converged one. The phonons' own mesh wasn't refined. The phonons were calculated directly at none of the wavevectors that would double the primitive cell, so an instability there could be missed."]}, "run_times": {"this_property": ["r²SCAN single point (6 atoms, 50 k-points): 6 s on 4 vCPUs (Intel Xeon).", "r²SCAN relaxation (6 atoms, 243 k-points, 4 steps): 18 s on 4 vCPUs (Intel Xeon).", "r²SCAN relaxation (6 atoms, 540 k-points, 3 steps): 13 s on 16 vCPUs (Intel Xeon).", "r²SCAN DFPT electron–phonon coupling with its ground state, Boltzmann resistivity and Eliashberg equations (6 atoms, 243 k-points, 9-point q-mesh, 4,608-point fine k- and q-mesh): 12 min on 60 vCPUs (Intel Xeon).", "Together these used 13 vCPU-hours."]}}